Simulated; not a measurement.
{"formula": "BaAg2Se2", "space_group": "Pnma", "property": "Bader charges", "method": {"name": "r²SCAN+rVV10, with Bader's analysis of the density", "program": "our DFT code", "known_error": "In our tests on over 100 crystals, our DFT code's and VASP's mean charges of an element differed by 0.01 e in the median, and by about 0.3 e at most, in perchlorates, where our DFT code's match a calculation with all the electrons."}, "notes": ["A Bader charge is not an oxidation state: in a salt it's usually smaller, and in an alloy it also counts how the atoms share the space.", "Our own script averages the atoms' charges, and gives any maximum of the density on a bond between two like atoms of a non-metal or metalloid to those atoms.", "The remaining notes are on the crystal's structure and ground state.", "r²SCAN+rVV10 puts Cu's and Ag's filled d levels too high, so such a compound's gap is typically 0.6 to 1.1 eV too narrow, and can close."], "structure": {"cell": {"a": 10.395, "b": 4.364, "c": 11.223}, "sites": [["Ag", "4c", 0.0582, 0.25, 0.0857], ["Ag", "4c", 0.0646, 0.25, 0.5494], ["Ba", "4c", 0.254, 0.25, 0.807], ["Se", "4c", 0.3167, 0.25, 0.5182], ["Se", "4c", 0.4811, 0.25, 0.1883]], "relaxed_in": "r²SCAN+rVV10", "starting_structure": "a calculated one from the Alexandria database"}, "values": {"mean_charges_e": {"Ag": 0.21, "Ba": 1.45, "Se": -0.93}, "mean_basin_volumes_Å3": {"Ag": 20.7, "Ba": 27.3, "Se": 29.3}}, "ground_state": {"method": "r²SCAN+rVV10", "program": "our DFT code", "energy_above_hull_meV_per_atom": 0, "magnetic_order": "none"}, "run_times": {"this_property": ["Our DFT code, r²SCAN+rVV10 single point with Bader charges (20 atoms, 84 k-points): 27 s on 16 vCPUs (AMD EPYC)."]}}